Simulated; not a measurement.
{"material": "P4/mmm MnPt(110) on Pm-3m LuPd(111)", "family": "joints between two conductors", "design": {"substrate": "LuPd", "film": "MnPt", "fit": 1}, "method": "One abrupt interface between two stoichiometric slabs in vacuum, at 0 K, with the film strained to the substrate. Indices are on the axes of each space group's standard setting. Each crystal was relaxed beforehand in r²SCAN+rVV10 in VASP. The learned potential PET-MAD ranked its faces and endings, and with D3 chose the arrangement, and but for magnetic metals and some other magnets set the film's thinning and inner displacements and each slab's far face, which DFT holds as they are. r²SCAN+rVV10 in our DFT code (PAW, 480 eV, dipole correction) relaxed up to 6 Å on each side of the interface, and the same atoms of each slab alone, for up to three pairs of endings. The values are those of the pair with the highest work of separation less the cost of its two cuts, which is the potential's less what the bare slabs gain in DFT.", "check_against_measurements": {"summary": "The works were compared with published values for 30 pairs. The 6 pairs of solid elements, whose values rest on estimated surface energies, were 0.27 J/m² off (root mean square), but the 24 of a metal on a carbide, nitride or boride, mostly measured as liquid drops and then raised by 28% (the median by which the solid metals' calculated surface energies exceed their liquids' measured surface tensions), were 1.3 J/m² too high on average, and their differences hardly beat predicting none (1.15 against 1.26 J/m²). The work functions of 41 faces, nearly all of elements, were 0.31 eV off, and 0.11 eV too low on average. Works between other compounds, and the distance, are unchecked. About a fifth of the library was added after this comparison: most of its magnets, ordered alloys and semimetals, every crystal of over 24 atoms, and those with Pr, Nd or a noble gas.", "properties": {"work of separation": {"bar": "missed, with an error in a change of 1.18 J/m², against a bar of 0.45 and 1.44 for predicting no change", "least_change_taken_as_resolved": "1.45 J/m²"}, "contact potential": {"bar": "missed, with an error in a change of 0.41 eV, against a bar of 0.30 and 0.82 for predicting no change", "least_change_taken_as_resolved": "0.45 eV"}}}, "known_limit": "Where our DFT code holds a lanthanide's 4f shell in the core, it uses pslibrary's PAW files with an added f projector. That projector was set by agreement with VASP, so a repeat in VASP isn't wholly independent.", "warnings": ["r²SCAN often makes a magnetic metal's moments too large, as it may MnPt's.", "The 4f electrons of Lu are held in the core, as for a trivalent atom, by pslibrary's PAW files with an added f projector that was set by agreement with VASP.", "Nothing tests how far the two crystals would react in time, or whether this interface could be grown. Other faces, endings or oxygen contents can give very different values."], "substrate": {"formula": "LuPd", "space_group": "Pm-3m", "lattice_lengths_A": [3.395, 3.395, 3.395], "face": "(111)", "cells_in_the_ending": 1, "outer_planes_before_relaxing": "Pd, Lu at 1.0 Å, Pd at 2.0 Å, Lu at 2.9 Å", "on_the_relaxed_bare_face": "each element's outermost atom lies at a depth of 0.0 Å for Pd and 0.5 Å for Lu", "bare_work_function_eV": 3.92}, "film": {"formula": "MnPt", "space_group": "P4/mmm", "lattice_lengths_A": [2.826, 2.826, 3.649], "face": "(110)", "cells_in_the_ending": 1, "outer_planes_before_relaxing": "MnPt, MnPt at 2.0 Å", "on_the_relaxed_bare_face": "each element's outermost atom lies at a depth of 0.0 Å for Mn and 0.2 Å for Pt", "note": "The lattice lengths are the unstrained crystal's, and the bare levels the strained film's.", "bare_work_function_eV": 4.47}, "fit": "4 cells of MnPt(110) on 3 of LuPd(111), with [1-12] along [1-21], in 59.9 Å² and 84 atoms; the film is strained by +4.1% and −1.3% in the plane and −1.5% along its normal", "values": {"work_of_separation_J_per_m2": 3.13, "shortest_distance_across_A": 2.56, "contact_potential_eV": 0.55}, "standard_errors": {}, "definitions": {"work_of_separation_J_per_m2": "The energy to part the interface into two relaxed slabs, with the film still strained.", "shortest_distance_across_A": "The shortest distance between an atom of the substrate and one of the film.", "contact_potential_eV": "The film's work function less the substrate's, on the bare faces that join."}, "search": ["the learned potential PET-MAD, with D3's dispersion, relaxed 32 placings of 2 pairs of endings, and has a work of separation of 3.69 J/m² for this one", "LuPd ends, before relaxing and in one cell of its face, in Pd, Lu at 1.0 Å, Pd at 2.0 Å, Lu at 2.9 Å", "MnPt ends, before relaxing and in one cell of its face, in MnPt, MnPt at 2.0 Å", "MnPt's (110) is (100) on the fcc-like axes that are often used for it", "the potential has no spin, and was given V in place of Mn", "in the search, magnetic MnPt kept its bulk's structure throughout"], "other_endings": ["in the same DFT with LuPd ending in Lu, Pd at 1.0 Å, Lu at 2.0 Å, Pd at 2.9 Å, which ranks 0.30 J/m² behind: contact potential +1.69 eV and work of separation 2.83 J/m², with a bare work function of 2.78 eV for LuPd and Pt–Lu nearest across (its joined cell's furthest atom, of Lu, moved 0.77 Å)"], "bonding": "shortest distance across 2.56 Å (Mn–Pd, the film's atom first); contacts within 1.17 times their covalent radii and 0.7 Å of both atoms' shortest: Mn–Pd 10.0 per nm² at 2.56–3.18 Å, Pt–Lu 8.3 per nm² at 2.68–3.37 Å, Pt–Pd 10.0 per nm² at 2.74–3.06 Å, Mn–Lu 10.0 per nm² at 2.97–3.35 Å", "magnetism": ["bulk MnPt is antiferromagnetic, with 4.0 µB on Mn, which came lowest from 6 collinear starts in VASP's r²SCAN before it was relaxed, by 72 meV for each magnetic atom; longer and non-collinear orders weren't tried, and the real crystal's may differ", "in our DFT code's spheres, which differ from VASP's, its magnetic atoms nearest the interface have 4.0 to 4.1 µB on Mn, against 4.3 µB on Mn at the bare face; inside the slab they have 4.0 µB on Mn", "MnPt's cells are counted as magnetic ones, and its slab's moments needn't cancel", "with spins started as in the bulk, the joined cell has −0.5 µB, and its parts −0.1"], "moments_of_the_structures_atoms_bohr_magnetons": [0.0, -0.0, -0.0, -0.0, 0.0, -0.01, 0.0, 0.01, -0.0, 0.01, -0.04, 0.08, 0.0, 0.0, 0.0, 0.01, -0.0, 0.0, 0.01, -0.01, 0.0, -0.02, -0.03, 0.05, 0.0, 0.0, 0.0, -0.0, -0.0, 0.0, 0.0, -0.01, 0.0, 0.01, -0.03, 0.05, -0.01, -4.24, 4.03, -0.05, 0.03, -4.04, 4.04, -0.04, 0.04, -3.98, 4.08, 0.04, -0.01, -4.24, 4.03, -0.05, 0.03, -4.04, 4.04, -0.04, 0.04, -4.03, 4.12, 0.04, -0.01, -4.24, 4.03, -0.05, 0.03, -4.04, 4.04, -0.05, 0.05, -4.01, 4.0, 0.03, -0.01, -4.24, 4.03, -0.05, 0.03, -4.04, 4.04, -0.04, 0.05, -3.98, 4.08, 0.03], "structure": {"cell_A": [[0.0, 8.317, 0.0], [-7.203, -4.159, 0.0], [0.0, 0.0, 35.84]], "symbols": "Lu Pd Lu Pd Lu Pd Lu Pd Lu Pd Lu Pd Lu Pd Lu Pd Lu Pd Lu Pd Lu Pd Lu Pd Lu Pd Lu Pd Lu Pd Lu Pd Lu Pd Lu Pd Pt Mn Mn Pt Pt Mn Mn Pt Pt Mn Mn Pt Pt Mn Mn Pt Pt Mn Mn Pt Pt Mn Mn Pt Pt Mn Mn Pt Pt Mn Mn Pt Pt Mn Mn Pt Pt Mn Mn Pt Pt Mn Mn Pt Pt Mn Mn Pt", "substrate_atoms": 36, "positions_from_the_learned_potential_A": [[-4.82, -0.0, 6.79], [-4.81, 2.77, 7.81], [-2.41, 1.38, 8.75], [-4.81, -0.0, 9.58], [-4.8, 2.77, 10.71], [-2.4, 1.39, 11.66], [-4.79, -0.0, 12.61], [-4.74, 2.73, 13.7], [-2.32, 1.32, 14.59], [-4.69, -0.04, 15.39], [-4.55, 2.63, 16.85], [-1.73, 0.98, 17.2], [-0.01, -0.0, 6.79], [-0.01, 2.77, 7.81], [-4.81, -2.78, 8.75], [-0.01, -0.0, 9.58], [-0.0, 2.77, 10.71], [-4.8, -2.77, 11.66], [-7.2, 4.15, 12.56], [-7.19, -1.37, 13.65], [-4.88, 5.47, 14.54], [-7.16, 4.13, 15.34], [-7.07, -0.77, 16.79], [-5.56, -2.99, 17.3], [-2.41, 4.16, 6.79], [-2.41, -1.39, 7.81], [-0.01, 5.54, 8.75], [-2.41, 4.16, 9.58], [-2.4, -1.39, 10.71], [-0.0, 5.54, 11.66], [-2.39, 4.15, 12.6], [-2.41, 6.9, 13.66], [-7.18, 1.48, 14.54], [-2.32, 4.07, 15.36], [-2.86, 6.46, 16.79], [-0.18, 6.31, 17.3], [-5.66, -2.97, 29.05], [-2.96, 5.86, 29.05], [-4.76, -1.41, 27.08], [-3.86, 4.31, 27.08], [-5.66, -2.97, 25.11], [-2.96, 5.86, 25.11], [-4.76, -1.41, 23.14], [-3.86, 4.31, 23.14], [-5.66, -2.97, 21.18], [-2.96, 5.86, 21.18], [-4.76, -1.41, 19.21], [-3.86, 4.31, 19.21], [-0.26, 6.38, 29.05], [-4.76, 2.75, 29.05], [-6.56, 3.79, 27.08], [-5.66, 1.19, 27.08], [-0.26, 6.38, 25.11], [-4.76, 2.75, 25.11], [-6.56, 3.79, 23.14], [-5.66, 1.19, 23.14], [-0.26, 6.38, 21.18], [-4.76, 2.75, 21.18], [-6.56, 3.79, 19.21], [-5.66, 1.19, 19.21], [-3.86, 0.15, 29.05], [-1.16, 0.67, 29.05], [-2.96, 1.71, 27.08], [-2.06, -0.89, 27.08], [-3.86, 0.15, 25.11], [-1.16, 0.67, 25.11], [-2.96, 1.71, 23.14], [-2.06, -0.89, 23.14], [-3.86, 0.15, 21.18], [-1.16, 0.67, 21.18], [-2.96, 1.71, 19.21], [-2.06, -0.89, 19.21], [-2.06, 3.27, 29.05], [-6.56, -0.37, 29.05], [-1.16, 4.83, 27.08], [-0.26, 2.23, 27.08], [-2.06, 3.27, 25.11], [-6.56, -0.37, 25.11], [-1.16, 4.83, 23.14], [-0.26, 2.23, 23.14], [-2.06, 3.27, 21.18], [-6.56, -0.37, 21.18], [-1.16, 4.83, 19.21], [-0.26, 2.23, 19.21]], "relaxed_positions_A": [[-4.82, -0.0, 6.79], [-4.81, 2.77, 7.81], [-2.41, 1.38, 8.75], [-4.81, -0.0, 9.58], [-4.8, 2.77, 10.71], [-2.4, 1.39, 11.66], [-4.79, -0.01, 12.64], [-4.73, 2.73, 13.69], [-2.33, 1.34, 14.65], [-4.77, -0.03, 15.39], [-4.54, 2.63, 16.88], [-1.62, 0.93, 17.2], [-0.01, -0.0, 6.79], [-0.01, 2.77, 7.81], [-4.81, -2.78, 8.75], [-0.01, -0.0, 9.58], [-0.0, 2.77, 10.71], [-4.8, -2.77, 11.66], [-7.21, 4.16, 12.55], [-7.2, -1.37, 13.62], [-4.87, 5.48, 14.55], [-7.16, 4.14, 15.29], [-7.15, -0.84, 16.83], [-5.53, -2.99, 17.21], [-2.41, 4.16, 6.79], [-2.41, -1.39, 7.81], [-0.01, 5.54, 8.75], [-2.41, 4.16, 9.58], [-2.4, -1.39, 10.71], [-0.0, 5.54, 11.66], [-2.39, 4.15, 12.63], [-2.41, 6.92, 13.62], [-7.18, 1.48, 14.56], [-2.37, 4.14, 15.37], [-2.84, 6.58, 16.84], [-0.16, 6.3, 17.21], [-5.7, -2.94, 29.07], [-2.99, 5.9, 29.07], [-4.8, -1.38, 27.1], [-3.89, 4.34, 27.1], [-5.7, -2.94, 25.13], [-2.99, 5.9, 25.13], [-4.8, -1.39, 23.15], [-3.89, 4.33, 23.16], [-5.68, -2.96, 21.17], [-3.01, 5.88, 21.18], [-4.8, -1.34, 19.17], [-3.84, 4.33, 19.14], [-0.29, 6.42, 29.07], [-4.8, 2.78, 29.07], [-6.6, 3.82, 27.1], [-5.7, 1.22, 27.1], [-0.29, 6.42, 25.13], [-4.8, 2.78, 25.13], [-6.59, 3.82, 23.15], [-5.69, 1.23, 23.16], [-0.27, 6.41, 21.17], [-4.79, 2.78, 21.11], [-6.62, 3.83, 19.14], [-5.66, 1.19, 19.14], [-3.89, 0.18, 29.07], [-1.19, 0.7, 29.07], [-2.99, 1.74, 27.1], [-2.09, -0.86, 27.1], [-3.89, 0.18, 25.13], [-1.19, 0.7, 25.13], [-3.0, 1.74, 23.15], [-2.1, -0.86, 23.16], [-3.9, 0.18, 21.18], [-1.18, 0.69, 21.2], [-2.97, 1.73, 19.23], [-2.1, -0.9, 19.29], [-2.09, 3.3, 29.07], [-6.6, -0.34, 29.07], [-1.19, 4.86, 27.1], [-0.29, 2.26, 27.1], [-2.09, 3.3, 25.13], [-6.6, -0.34, 25.13], [-1.19, 4.87, 23.15], [-0.3, 2.26, 23.16], [-2.1, 3.31, 21.18], [-6.58, -0.32, 21.18], [-1.22, 4.84, 19.17], [-0.27, 2.28, 19.29]], "largest_force_eV_per_A": 0.072}, "run_times": ["structure search with the learned potential PET-MAD and D3 (84 atoms): 131 s on 16 vCPUs (AMD EPYC).", "r²SCAN+rVV10 relaxation of a slab in our DFT code, 4 runs (36 to 84 atoms): 94 to 2,644 s each on 16 vCPUs (Intel Xeon).", "r²SCAN+rVV10 single point of a slab in our DFT code, 2 runs (84 atoms): 1,412 to 1,819 s each on 60 vCPUs (Intel Xeon).", "r²SCAN+rVV10 single point of a slab in our DFT code, 2 runs (36 atoms): 187 to 261 s each on 16 vCPUs (Intel Xeon).", "r²SCAN+rVV10 relaxation of a slab in our DFT code (48 atoms): 75 s on 16 vCPUs (Intel Xeon).", "r²SCAN+rVV10 single point of a slab in our DFT code (48 atoms): 256 s on 16 vCPUs (Intel Xeon)."]}